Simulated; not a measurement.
{"formula": "Ca(SCN)2·4H2O", "space_group": "P3_221", "property": "band gap under pressure", "method": {"name": "r²SCAN+rVV10, from cells of slightly less and more volume with the shape and atoms relaxed, at 0 K", "program": "dft", "known_error": "In our tests of r²SCAN on nine mostly stiff crystals without moments, the gap's dE/d ln V was on average 1.0 eV from the measured one and its dE/dP 7 meV per GPa, though a soft crystal's error per GPa can be many times that."}, "notes": ["Its molecules, chains or layers are only weakly bound to one another, so the modulus, and any slope per GPa, is rough.", "The remaining notes are on the crystal's structure and ground state.", "The gap in r²SCAN+rVV10 is typically 20 to 30% too narrow, by our tests."], "caution": "Some of these results are doubtful; see the notes after them.", "structure": {"cell": {"a": 7.843, "c": 12.481}, "sites": [["Ca", "3a", 0.0017, 0, "2/3"], ["C", "6c", 0.2216, 0.7418, 0.782], ["O", "6c", 0.0154, 0.8167, 0.493], ["O", "6c", 0.0203, 0.3152, 0.6772], ["N", "6c", 0.1358, 0.7986, 0.7303], ["H", "6c", 0.0785, 0.423, 0.9622], ["H", "6c", 0.1002, 0.7917, 0.1552], ["H", "6c", 0.1159, 0.4331, 0.639], ["H", "6c", 0.1244, 0.7898, 0.4965], ["S", "6c", 0.3249, 0.66, 0.1915]], "relaxed_in": "r²SCAN+rVV10", "starting_structure": "a measured one from the Crystallography Open Database"}, "values": {"gap_slope_with_pressure_meV_per_GPa": null, "gap_slope_with_log_volume_eV": null, "least_direct_gap_slope_with_log_volume_eV": null, "hydrostatic_bulk_modulus_GPa": 24.4}, "ground_state": {"method": "r²SCAN+rVV10", "program": "dft", "energy_above_hull_meV_per_atom": 120, "band_gap_eV": 4.81, "magnetic_order": "none"}, "notes_on_the_results": {"notes": ["With 2% less and more volume (steps of 0.02 in ln V), and the shape and atoms relaxed, the pressure changes by +0.52 and −0.46 GPa, which is a bulk modulus of 24.4 GPa. Each 1% of volume changes a by 0.30% and c by 0.41%.", "The r²SCAN+rVV10 gap changes by +35 meV when squeezed and by −44 meV when stretched. Those make no single slope. The squeezed side alone gives a dE/d ln V of −1.77 eV and the stretched side −2.22, and neither counts as a result.", "The least direct gap changes by +35 meV when squeezed and by −44 meV when stretched. Those make no single slope. The squeezed side alone gives a dE/d ln V of −1.77 eV and the stretched side −2.22, and neither counts as a result."]}, "run_times": {"this_property": ["r²SCAN+rVV10 relaxation in a fixed cell, 5 runs (57 atoms, 75 k-points): from 20 s (1 step) to 53 s (5 steps) on 16 vCPUs (AMD EPYC), summing to 3.1 min.", "r²SCAN+rVV10 single point with band energies, 3 runs (57 atoms, 18 k-points, bands at 14 k-points): 15 to 17 s each on 16 vCPUs (AMD EPYC), summing to 48 s.", "Together these used 62 vCPU-minutes."]}}